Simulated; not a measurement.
{"formula": "Ba2LaAlS5", "space_group": "Cmc2_1", "property": "lattice thermal conductivity", "of": {"temperature_K": 300}, "method": {"name": "the phonons' Boltzmann equation with three-phonon, four-phonon and isotope scattering, and wave-like tunnelling between branches, on forces from r²SCAN+rVV10", "program": "The DFT code, phono3py 4.13 and FourPhonon 1.3, with our own scripts for the force constants", "known_error": "In our test of r²SCAN near 300 K on 44 crystals that are bonded in three dimensions, it lay typically 13% above single crystals' measured values and 50% above polycrystals', and one in ten was off by a factor of 2."}, "notes": ["The crystal is taken as perfectly ordered, and any mixing of its elements on one kind of site, as in a solid solution, would usually lower the conductivity, and greatly if their masses differ widely.", "The conductivity is a mean over directions, for the perfect lattice as it is at 0 K, whether or not that survives to this temperature.", "The force constants were fitted to the forces in 78 randomly displaced supercells, with Born charges found by perturbation theory with r²SCAN.", "The strongest bonds set the cubic forces' share, which says little of a loosely held atom.", "The carriers' medians are weighted by the heat that each mode carries, and that of the free path needn't be the product of the other two. These medians follow whichever modes still carry the heat, so more scattering can raise them.", "The carriers' speed along a direction is only its part that way, and the figures that name no direction are of the mean.", "Branches are counted from the lowest at each wavevector.", "The phonons' mesh has 390 wavevectors, and a listed mode's share of the heat is that of all its equivalent wavevectors together. The modes nearest Γ also stand for the longer waves that the mesh misses, so their shares, and those of the lowest frequencies, depend on the mesh.", "Tunnelling between branches is in the conductivity, and is left out of the shares of the heat and of the medians.", "An element's sites are numbered in the order in which the structure lists them.", "Wavevectors q are in the reciprocal axes of the conventional cell.", "The remaining notes are on the crystal's structure and ground state.", "The gap in r²SCAN+rVV10 is typically 20 to 30% too narrow, by our tests."], "values": {"conductivity_W_per_m_K": 2.2, "conductivity_by_axis_W_per_m_K": {"a": 3.9, "b": 1.2, "c": 1.6}, "isotopically_pure_conductivity_W_per_m_K": 2.3, "conductivity_in_100_nm_grains_W_per_m_K": 1.6, "conductivity_by_axis_within_one_100_nm_grain_W_per_m_K": {"a": 2.9, "b": 0.78, "c": 1.2}, "frequency_below_which_heat_is_carried_in_100_nm_grains_cm-1": {"50%": 54, "90%": 151}, "percent_of_heat_by_the_lowest_three_branches_in_100_nm_grains": 42, "lattice_thermal_diffusivity_mm2_per_s": 1.6, "isochoric_heat_capacity_MJ_per_m3_K": 1.4, "heat_carriers": {"median_free_path_nm": 24, "median_speed_km_per_s": 2.0, "median_lifetime_ps": 12, "percent_of_heat_capacity_that_carries_half_the_heat": 1.1}, "heat_carriers_along_the_best_direction": {"median_speed_km_per_s": 1.7, "median_lifetime_ps": 8.5, "percent_of_heat_capacity_that_carries_half_the_heat": 1.4}, "heat_carriers_along_the_worst_direction": {"median_speed_km_per_s": 1.7, "median_lifetime_ps": 22, "percent_of_heat_capacity_that_carries_half_the_heat": 0.14}, "frequency_below_which_heat_is_carried_cm-1": {"50%": 41, "90%": 127}, "percent_of_heat_by_frequency_cm-1": {"0 to 25": 27, "25 to 50": 32, "50 to 75": 14, "75 to 100": 11, "100 to 125": 5, "125 to 150": 3, "150 to 175": 1, "175 to 200": 1, "200 to 225": 1, "over 225": 5}, "percent_of_heat_by_branch": {"1": 20, "2": 18, "3": 17, "4": 6, "5": 3, "6": 2, "7 to 54": 33}, "modes_that_carry_the_most_heat": [{"branch": 3, "at": "q = (1/13, 0, 0)", "equivalent_wavevectors": 2, "frequency_cm-1": 30, "speed_km_per_s": 4.7, "lifetime_ps": 36, "percent_of_heat": 3.4}, {"branch": 1, "at": "q = (1/13, 0, 1/5)", "equivalent_wavevectors": 4, "frequency_cm-1": 18, "speed_km_per_s": 2.3, "lifetime_ps": 81, "percent_of_heat": 3.0}, {"branch": 1, "at": "q = (1/13, 0, 0)", "equivalent_wavevectors": 2, "frequency_cm-1": 16, "speed_km_per_s": 2.6, "lifetime_ps": 90, "percent_of_heat": 2.6}, {"branch": 2, "at": "q = (0, 1/3, 0)", "equivalent_wavevectors": 2, "frequency_cm-1": 15, "speed_km_per_s": 2.5, "lifetime_ps": 98, "percent_of_heat": 2.5}, {"branch": 3, "at": "q = (0, 0, 1/5)", "equivalent_wavevectors": 2, "frequency_cm-1": 19, "speed_km_per_s": 3.6, "lifetime_ps": 52, "percent_of_heat": 2.2}, {"branch": 2, "at": "q = (1/13, 0, 1/5)", "equivalent_wavevectors": 4, "frequency_cm-1": 19, "speed_km_per_s": 2.4, "lifetime_ps": 54, "percent_of_heat": 2.1}, {"branch": 3, "at": "q = (1/13, 1/3, 0)", "equivalent_wavevectors": 4, "frequency_cm-1": 38, "speed_km_per_s": 3.9, "lifetime_ps": 20, "percent_of_heat": 2.1}, {"branch": 2, "at": "q = (1/13, 1/3, 1/5)", "equivalent_wavevectors": 8, "frequency_cm-1": 23, "speed_km_per_s": 2.2, "lifetime_ps": 33, "percent_of_heat": 2.0}], "heat_capacity_weighted_anharmonic_linewidth_percent_of_frequency": 1.7, "cubic_forces_at_classical_thermal_displacements_percent_of_harmonic": 20, "four_phonon_percent_of_heat_carrying_phonons_scattering": 8, "tunnelling_percent_of_conductivity": 6}, "structure": {"cell": {"a": 4.134, "b": 18.128, "c": 13.079}, "sites": [["Ba", "4a", 0, 0.1143, 0], ["Ba", "4a", 0, 0.1282, 0.3484], ["La", "4a", 0, 0.1989, 0.6514], ["Al", "4a", 0, 0.4487, 0.2668], ["S", "4a", 0, 0.0317, 0.6791], ["S", "4a", 0, 0.2954, 0.0054], ["S", "4a", 0, 0.3263, 0.3079], ["S", "4a", 0, 0.35, 0.6723], ["S", "4a", 0, 0.4938, 0.9145]], "relaxed_in": "r²SCAN+rVV10", "starting_structure": "a calculated one from the Alexandria database"}, "ground_state": {"method": "r²SCAN+rVV10", "program": "dft", "energy_above_hull_meV_per_atom": 45, "magnetic_order": "none"}, "notes_on_the_results": {"notes": ["The conductivity would be 9% higher without four-phonon scattering, and 3% lower in the relaxation-time approximation.", "Our own correction for the longest sound waves, which phono3py's mesh samples poorly, gives 13% of the conductivity.", "The grains' walls are taken to scatter every phonon. The conductivity in grains includes 0.14 W/(m K) of tunnelling, which was calculated again with the walls' scattering added to the modes' widths. The values by axis within one grain include tunnelling.", "Tunnelling isn't calculated again for the mean values without four-phonon scattering and with one isotope of each element, but is held at 0.14 W/(m K).", "By the fitted force constants, the lowest optical mode at Γ is 46 cm⁻¹, with 46% of its kinetic energy on La, 32% on S (14% on S1) and 15% on Ba; and the lowest mode of the waves that double the cell, at q = (0, 0, 1/2), is 26 cm⁻¹, moving the atoms mostly along b, with 46% of its kinetic energy on Ba (24% on Ba2 and 22% on Ba1), 25% on S and 25% on La. Under 40 cm⁻¹ the fit can be off by tens of cm⁻¹, and can hide a weak instability. A mode can be low because its atoms are heavy, so these shares needn't show which atom is held most loosely.", "A separate calculation of its harmonic spectrum, by frozen waves, found no imaginary mode at its own wavevectors."]}, "run_times": {"this_property": ["Drawing of randomly displaced supercells: 2 s on 4 vCPUs (Intel Xeon).", "r²SCAN+rVV10 single point, 82 runs: from 12 s (54 atoms, 2×2×2 k-mesh) to 56 s (90 atoms, 12 k-points) on 16 vCPUs (AMD EPYC), summing to 28 min.", "r²SCAN DFPT permittivity and Born charges with their ground state (18 atoms, 40 k-points, further k-points of its own for the field's response): 27 s on 16 vCPUs (AMD EPYC).", "phono3py and FourPhonon, phonon Boltzmann transport with three-phonon scattering and randomly sampled four-phonon processes, after a fit of force constants to given forces (18 atoms, 390 three-phonon q-points): 4.1 min on 16 vCPUs (AMD EPYC).", "Together these used 8.6 vCPU-hours."]}}